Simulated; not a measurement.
{"formula": "PtGeTe4", "space_group": "C2/m", "property": "optical response and colour of a metal", "method": {"name": "r²SCAN+rVV10", "program": "dft", "known_error": "In our tests on 21 metals, its reflectance near 633 nm missed the measured one by 4 percentage points in the median, but by 19 to 28 in copper, TiN and AuAl₂, and in an earlier test by 38 in VN."}, "notes": ["The spectrum is that of independent particles, without local fields or spin–orbit coupling. The free electrons' damping isn't calculated, but taken as 0.1 eV. The transitions between bands are smeared by 0.1 eV, and their lifetimes, which would smooth peaks and dips, are left out.", "A reflectance is a flat surface's at normal incidence, and the colour is that of its mirror reflection in daylight. They and ε are means over polarisations. The film is free-standing and has that mean ε, and the sunlight is AM1.5G. The sphere is far smaller than the wavelength, and a value for a range is a mean over photon energy.", "Local fields would change ε most for light polarised perpendicular to its layers.", "The lowest plasmon is taken as the first energy at which ε₁ rises through zero with an ε₂ under 2, or under 5 if that zero is sharp. The strongest peak of energy loss can lie far higher. Over 8 eV ε₁ often grazes zero, so the plasmon can be many eV wide, and another zero could have counted. Its energy hasn't been tested against measurement."], "values": {"unscreened_plasma_energy_of_free_electrons_eV": 4.11, "least_unscreened_plasma_energy_over_polarisations_eV": 3.25, "polarisation_of_plasmon_and_onset": "in the direction in which the crystal conducts best", "lowest_plasmon_eV": 18.36, "interband_onset_eV": null, "reflectance_percent": {"450 nm": 63, "550 nm": 65, "633 nm": 66, "650 nm": 65}, "permittivity_at_633_nm": {"ε1": -7.0, "ε2": 29}, "interband_ε2": {"0.5 eV": 39, "0.75 eV": 58, "1 eV": 54, "1.25 eV": 50, "1.5 eV": 38, "2 eV": 28, "3 eV": 11, "5 eV": 6.4}, "plasmonic_quality_−ε1/ε2_at_633_nm": 0.24, "colour_CIELAB": {"L*": 85, "a*": 0, "b*": 2, "C*": 2}, "sunlight_absorbed_by_an_opaque_piece_percent": 35, "daylight_through_a_10_nm_film_percent": 17, "width_of_hyperbolic_range_eV": 0.0, "absorption_of_a_small_sphere_in_water_um2_per_um3": {"400 to 700 nm": 14, "700 to 1350 nm": 3.3}, "mean_interband_ε2_from_800_to_2500_nm": 50}, "structure": {"cell": {"a": 13.043, "b": 4.066, "c": 6.903, "beta": 121.3}, "sites": [["Pt", "2a", 0, 0, 0], ["Ge", "2d", 0, 0.5, 0.5], ["Te", "4i", 0.1395, 0, 0.4593], ["Te", "4i", 0.37, 0, 0.0263]], "relaxed_in": "r²SCAN+rVV10", "starting_structure": "a calculated one from the Alexandria database"}, "ground_state": {"method": "r²SCAN+rVV10", "program": "dft", "energy_above_hull_meV_per_atom": 53, "magnetic_order": "none"}, "notes_on_the_results": {"notes": ["The free electrons' plasma energy is 4.11 eV (4.8 at 12° from a, 4.1 along b and 3.3 at 20° from c). The plasmon is given for light polarised in the direction in which the crystal conducts best. That polarisation's ε₁ first rises through zero at 0.55 eV, but with an ε₂ of 64 that is too damped to count as a plasmon. The lowest zero that is sharp, or has little loss, is the plasmon at 18.36 eV.", "Up to 8 eV, the mean ε₂ of the transitions between bands has a local peak of 58 at 0.8 eV. For light polarised in the direction in which the crystal conducts best, the ε₂ of the transitions between bands is already over 1 at 0.3 eV, the lowest energy that is looked at, so no onset is given. A clear window, in which it stays under 1 just above the plasmon, is looked for only where the plasmon lies under 5 eV.", "At 633 nm, by axis, ε is −13 + 24i at 14° from a, −11 + 23i at 5° from b and 3.5 + 39i at 18° from c. Depending on the polarisation, the reflectance runs from 63 to 69%, a contrast of 6 points.", "The absorption of a small sphere of it in water has no strong, clear peak between 0.5 and 5 eV, but rises to 84 μm² per μm³ by 5 eV. The sphere's plasmon needs ε₁ near −3.5 and a small ε₂.", "From 0.71 eV to 1.42 eV, ε₁ is negative for one polarisation and positive for another, and that is the widest of several such stretches. But to count as hyperbolic it has to be larger in size than ε₂ in both, and no such range is 0.05 eV wide. Within that stretch it comes nearest at 0.84 eV, where ε is −8.9 + 66i nearly perpendicular to the bc plane and 22 + 45i at 9° from c.", "The remaining notes are on the crystal's structure and ground state.", "The crystal's relaxation began in space group P-1 with 6 atoms in the primitive cell, and ended within 0.03 Å of the higher symmetry of space group C2/m."]}, "run_times": {"this_property": ["r²SCAN+rVV10 single point with independent-particle optics (6 atoms, 448 k-points, 98 bands, k·p interpolation between the k-points): 55 s on 16 vCPUs (AMD EPYC)."]}}